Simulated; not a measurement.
{"title": "First ligand exchange, on α-quartz SiO₂(10-10) with 7.6 vicinal silanols per nm²: SiMe₃(NMe₂) binds at O–H and loses NMe₂ as HNMe₂", "sort": "first ligand exchange", "process": "Steps of this sort occur in an inhibitor's adsorption for area-selective deposition. These molecules and this surface are one of many combinations that were calculated for comparison, and need not be a working process.", "equation": "O–H* + SiMe₃(NMe₂) → O–SiMe₃* + HNMe₂", "notation": "A star marks what is bound to the surface. Me is methyl and NMe₂ is dimethylamido.", "surface": "α-quartz SiO₂(10-10) with 7.6 vicinal silanols per nm²", "molecules": ["SiMe₃(NMe₂), (dimethylamino)trimethylsilane (DMATMS)", "HNMe₂, dimethylamine"], "series": [{"series": "on several surfaces: SiMe₃(NMe₂) binds at X–H and loses NMe₂ as HNMe₂", "what_changes": "the surface", "here": "α-quartz SiO₂(10-10) with 7.6 vicinal silanols per nm²"}], "method": {"slab": "The slab was cut from the bulk crystal, with six planes of Si. Its lowest layers are held at the bulk's places, and their cut bonds are capped with OH. Its top was annealed with the learned potential PET-MAD-S 1.6, and r²SCAN+rVV10 then chose among several forms. The cell has r²SCAN+rVV10's own lattice constants. For this record DFT relaxed all but the 50 held atoms of the slab's 120 (Si₃₀H₂₀O₇₀), in a periodic cell of 11.12 by 11.80 Å at 85° (1.31 nm²) that is 27.5 Å high.", "dft": "Plane-wave PAW DFT in our DFT code, with a cutoff of 540 eV (around which the plane waves fade out), the Γ point alone, Gaussian smearing of 0.01 eV and a dipole correction. Each gas is one molecule in a box, at the same cutoff. Structures were converged on r²SCAN+rVV10's own forces, to 0.03 eV/Å unless a doubt says otherwise, by our optimiser, in which a learned potential only chooses the next point. Each energy is then a single point with a search for lower electronic states, magnetic ones included. The values in HSE06-D3(BJ), rev-vdW-DF2, RPBE and ωB97M-V are such single points on r²SCAN+rVV10's structures, and not those methods' own minima or saddles. RPBE has no dispersion term, so can put a state that dispersion binds, as it does a large adsorbed molecule, far too high.", "search": "Paths were searched with the potential PET-MAD (PET-MAD-S 1.6, learned from r²SCAN without spin), with D3(BJ) added. From 4 choices of reacting atoms it relaxed 200 poses with the bonds half made, tried to climb from 29 of them to saddles, and drove the bonds from 20 other starts, and found 12 paths, repeats included. The choices were of these sorts: at an OH bonded to one Si, with that group's own hydrogen; at an OH bonded to one Si, whose proton is passed on by an OH bonded to one Si. A second learned potential made 134 further searches for saddles and relaxed 200 poses of the adsorbed gas. The path that is given began as the second potential's proposal. 4 of the lowest paths were then tried in DFT. The record gives one that runs downhill from the gas if there is one, and otherwise the lowest, preferring those without side reactions. Each saddle has a negative curvature in DFT, and was followed down on both sides. A lower path, or another reaction altogether, may exist. Any barrier between the gas and the path's start wasn't searched for in DFT.", "zero_point_terms": "They are harmonic, from the vibrations of 17 atoms at and around the reacting bonds, with all the others held. Each is for r²SCAN+rVV10's own states, and needn't suit a method whose value is between others. None is given for a value whose free molecule isn't wholly among those atoms.", "warnings": "The optimiser's points go through the program's interface for dynamics, which can warn of a trajectory's energy whenever the search jumps to an unrelated structure. A real change of electronic state at a given structure shows against its single point, and is then listed as a doubt."}, "known_errors": ["This sort of step missed our check against measurements. Against 4 measured apparent activation energies, of silanes with silica's OH and of water with Al–CH₃, with zero-point terms added, r²SCAN+rVV10 was off by 0.27 eV on average (31% of their mean size), and too low in 2. On the same structures the error was 0.26 eV (30%) in HSE06-D3(BJ), 0.28 eV (33%) in rev-vdW-DF2, 0.48 eV (56%) in RPBE. Of 5 differences over 0.3 eV between those cases, r²SCAN+rVV10 had the right sign in 3, and was off by 0.45 eV (55%) on average. One reference was measured in supercritical CO₂, and one is our slope through two measured rates. No barrier of a metal precursor, or on a nitride, was checked. As a rough test of energies, one molecule's ligand exchanges in r²SCAN+rVV10 released this share of a whole cycle's measured heat, which includes the film's condensation: 72% for Al₂O₃.", "In 97 random steps of this kind, searched with one potential, a second search with twice the tries found a path more than 0.1 eV lower, or one with no barrier, in 16, where barriers averaged 0.9 eV. Three slower ones hadn't ended, and neither search can find a mechanism that wasn't among its routes.", "On our structures, mostly of non-metals, VASP's single points repeated 133 of r²SCAN+rVV10's barriers to 0.008 eV on average (1% of their mean size), and 159 reaction energies to 0.012 eV (1%). A finer k-mesh moved such values by under 0.01 eV on average (under 1%), and by 0.17 eV at most.", "Energies are electronic ones, extrapolated to no smearing, with no zero-point, thermal or entropy terms and no spin–orbit coupling. They hold for this slab and coverage, and the slab's size wasn't varied for this case."], "doubts": ["Some of these results are doubtful; see the notes after them."], "reacting_bonds": {"site_and_mechanism": "at an OH bonded to one Si, whose proton is passed on by an OH bonded to one Si", "bonds_to_form": ["H106–N135", "Si121–O111", "H116–O101"], "bonds_to_break": ["O101–H106", "O111–H116"], "bonds_free_to_break_or_stay": ["Si121–N135"]}, "outcome": "Two saddles were found on the path. The path's largest rise is from the path's end to the products apart.", "values": [{"quantity": "barrier, for a later part of the step", "definition": "The energy of saddle 2 less that of the path's start. It's the path's largest rise from a minimum to a later saddle.", "eV": {"r²SCAN+rVV10": 0.93, "HSE06-D3(BJ)": 0.97, "rev-vdW-DF2": 1.01, "RPBE": 1.29, "ωB97M-V": 0.81}, "agreement": "The slab's 4 methods with dispersion span 0.20 eV, or 22% of r²SCAN+rVV10's value.", "zero_point_term_to_add_eV": {"r²SCAN+rVV10": 0.06}}, {"quantity": "saddle's energy from the gas, for a later part of the step", "definition": "The energy of saddle 2 less that of the reactants apart. It's negative where the saddle lies below the gas's level.", "eV": {"r²SCAN+rVV10": -0.11, "HSE06-D3(BJ)": -0.02, "rev-vdW-DF2": 0.05, "RPBE": 1.43, "ωB97M-V": -0.15}, "agreement": "The slab's 4 methods with dispersion disagree on the sign, and span 0.20 eV, or 182% of r²SCAN+rVV10's value. RPBE, without dispersion, has the opposite sign to r²SCAN+rVV10."}, {"quantity": "reverse barrier, for a part of the step, with further reactions", "definition": "The energy of saddle 2 less that of the path's end. It's the largest such rise on the way back from the path's end. It isn't that of the equation as written, since other bonds have changed too (in the path's end, H110–N135 formed).", "eV": {"r²SCAN+rVV10": 1.71, "HSE06-D3(BJ)": 1.81, "rev-vdW-DF2": 1.73, "RPBE": 1.92, "ωB97M-V": 1.58}, "agreement": "The slab's 4 methods with dispersion span 0.23 eV, or 13% of r²SCAN+rVV10's value.", "zero_point_term_to_add_eV": {"r²SCAN+rVV10": -0.02}}, {"quantity": "largest rise, with further reactions", "definition": "Each method's own largest rise from one state to a later one, between the reactants and the products, among the states that it calculated. In r²SCAN+rVV10 it's from the path's end to the products apart. It isn't that of the equation as written, since other bonds have changed too (in the path's end, H110–N135 formed).", "eV": {"r²SCAN+rVV10": 1.03, "HSE06-D3(BJ)": 1.0, "rev-vdW-DF2": 1.02, "RPBE": 1.43, "ωB97M-V": 0.89}, "agreement": "The slab's 4 methods with dispersion span 0.14 eV, or 14% of r²SCAN+rVV10's value."}, {"quantity": "adsorption energy", "definition": "The energy of the adsorbed complex less that of the reactants apart. It's negative where the gas binds, before it reacts. Only places near the reacting sites were searched.", "eV": {"r²SCAN+rVV10": -1.02, "HSE06-D3(BJ)": -0.98, "rev-vdW-DF2": -0.92, "RPBE": 0.14, "ωB97M-V": -0.93}, "agreement": "The slab's 4 methods with dispersion agree on the sign, and span 0.10 eV, or 10% of r²SCAN+rVV10's value. RPBE, without dispersion, has the opposite sign to r²SCAN+rVV10."}, {"quantity": "reaction energy", "definition": "The energy of the products apart less that of the reactants apart. It's negative where the step releases energy. The surface after was relaxed from this path's end, and may not be in its lowest form.", "eV": {"r²SCAN+rVV10": -0.79, "HSE06-D3(BJ)": -0.83, "rev-vdW-DF2": -0.67, "RPBE": -0.24, "ωB97M-V": -0.84}, "agreement": "The slab's 4 methods with dispersion agree on the sign, and span 0.17 eV, or 22% of r²SCAN+rVV10's value. RPBE, without dispersion, has the same sign as r²SCAN+rVV10."}, {"quantity": "reaction energy to the lowest product found", "definition": "The same equation's energy, to the lowest product of a separate search over sites and conformers, which a learned potential proposed and DFT relaxed. No path to that product was calculated. This case's series take this value. Its route or site, before it relaxed: at an OH bonded to one Si, with that group's own hydrogen. In it O104 is bonded to Si69 and Si121; Si121 is bonded to O104, C130, C122 and C126.", "eV": {"r²SCAN+rVV10": -0.88, "HSE06-D3(BJ)": -0.93, "rev-vdW-DF2": -0.78, "RPBE": -0.31, "ωB97M-V": -0.9}, "agreement": "The slab's 4 methods with dispersion agree on the sign, and span 0.15 eV, or 17% of r²SCAN+rVV10's value. RPBE, without dispersion, has the same sign as r²SCAN+rVV10."}, {"quantity": "reaction energy before anything leaves, with further reactions", "definition": "The energy of the path's end less that of the reactants apart. It isn't that of the equation as written, since other bonds have changed too (in the path's end, H110–N135 formed).", "eV": {"r²SCAN+rVV10": -1.82, "HSE06-D3(BJ)": -1.83, "rev-vdW-DF2": -1.68, "RPBE": -0.49, "ωB97M-V": -1.73}, "agreement": "The slab's 4 methods with dispersion agree on the sign, and span 0.15 eV, or 8% of r²SCAN+rVV10's value. RPBE, without dispersion, has the same sign as r²SCAN+rVV10."}, {"quantity": "desorption energy of what leaves, with further reactions", "definition": "The energy of the products apart less that of the path's end. It includes the surface's relaxation afterwards, and no barrier to it was searched for. It isn't that of the equation as written, since other bonds have changed too (in the path's end, H110–N135 formed).", "eV": {"r²SCAN+rVV10": 1.03, "HSE06-D3(BJ)": 1.0, "rev-vdW-DF2": 1.02, "RPBE": 0.25, "ωB97M-V": 0.89}, "agreement": "The slab's 4 methods with dispersion agree on the sign, and span 0.14 eV, or 14% of r²SCAN+rVV10's value. RPBE, without dispersion, has the same sign as r²SCAN+rVV10."}], "notes": ["No rate is given, since the barrier or the vibrations that were calculated don't support one."], "states": {"about": "All of these are r²SCAN+rVV10's, unless a key names another method. An atom's number is its place in the cell, and a bonded neighbour is any atom within about 1.3 times the sum of the covalent radii, which at a saddle can be a mere contact. Energies count from the surface before the step, with any arriving gas far away. An imaginary wavenumber is from DFT's curvature along a direction that the optimiser's model gave, so its size is a lower limit. Stiff vibrations are the harmonic ones above 1300 cm⁻¹, of the atoms around the reacting bonds alone. A slab's gap and edges are those of the whole thin slab at its k-points, surface states and underside included, so they aren't the material's own. Where a molecule has no bound empty level, its LUMO is a state of its box. The dipole is the whole cell's, and is positive where its positive end is on top.", "in_order": [{"state": "the surface before the step", "is": "a minimum", "lengths_Å": {"H116–O101": 1.74, "O101–H106": 0.97, "O111–H116": 0.98}, "stiff_vibrations_per_cm": [3435, 3658, 3665], "bonded_neighbours_Å": {"O101": "H106 0.97, Si66 1.64", "H106": "O101 0.97", "O111": "H116 0.98, Si71 1.61", "H116": "O111 0.98"}, "bader_charges_e": {"O101": -1.46, "H106": 0.64, "O111": -1.49, "H116": 0.66}, "gap_eV": {"r²SCAN+rVV10": 6.46, "HSE06-D3(BJ)": 7.56}, "band_edges_from_the_vacuum_eV": {"r²SCAN+rVV10": {"highest_filled": -8.51, "lowest_empty": -2.05}, "HSE06-D3(BJ)": {"highest_filled": -9.41, "lowest_empty": -1.85}}, "dipole_e_Å": -0.24}, {"state": "the arriving gas", "is": "a molecule of SiC₅H₁₅N", "lengths_Å": {"Si121–N135": 1.73}, "stiff_vibrations_per_cm": [1421, 3058, 3105], "bonded_neighbours_Å": {"Si121": "N135 1.73, C126 1.87, C122 1.87, C130 1.88", "N135": "C136 1.45, C134 1.45, Si121 1.73"}, "bader_charges_e": {"Si121": 3.02, "N135": -1.51}, "homo_lumo_gap_eV": {"r²SCAN+rVV10": 4.76, "HSE06-D3(BJ)": 5.13}}, {"state": "the adsorbed complex", "is": "a minimum off the path, the lowest that was found with the gas whole, which may lie at another site", "energy_eV": -1.02, "lengths_Å": {"Si121–N135": 1.79, "N135–H106": 1.43, "Si121–H106": 2.6}, "stiff_vibrations_per_cm": [1410, 1438, 1565, 3059, 3094, 3114, 3646], "bonded_neighbours_Å": {"H106": "O101 1.10", "Si121": "N135 1.79, C130 1.86, C126 1.86, C122 1.87", "N135": "C136 1.47, C134 1.48, Si121 1.79"}, "bader_charges_e": {"H106": 0.61, "Si121": 2.99, "N135": -1.46, "sum over the atoms from the gas": 0.16}, "gap_eV": {"r²SCAN+rVV10": 5.01, "HSE06-D3(BJ)": 5.89}, "dipole_e_Å": 0.43}, {"state": "the path's start", "is": "a minimum", "energy_eV": -1.04, "lengths_Å": {"H106–N135": 1.13, "Si121–O111": 4.37, "H116–O101": 1.5, "O101–H106": 1.39, "O111–H116": 1.03, "Si121–N135": 1.83}, "stiff_vibrations_per_cm": [1418, 1466, 1540, 1776, 2590, 3050, 3109, 3644], "bonded_neighbours_Å": {"O101": "Si66 1.58", "H106": "N135 1.13", "O111": "H116 1.03, Si71 1.61", "H116": "O111 1.03", "Si121": "N135 1.83, C130 1.85, C122 1.85, C126 1.86", "N135": "H106 1.13, C136 1.48, C134 1.48, Si121 1.83"}, "bader_charges_e": {"O101": -1.55, "H106": 0.56, "O111": -1.53, "H116": 0.66, "Si121": 2.98, "N135": -1.42, "sum over the atoms from the gas": 0.29}, "gap_eV": {"r²SCAN+rVV10": 5.69, "HSE06-D3(BJ)": 6.53}, "dipole_e_Å": 0.83}, {"state": "saddle 1", "is": "a saddle", "energy_eV": -0.69, "lengths_Å": {"H106–N135": 1.03, "Si121–O111": 3.72, "H116–O101": 1.08, "O101–H106": 1.95, "O111–H116": 1.37, "Si121–N135": 1.87}, "angles_deg": {"O101–H106–N135": 147, "Si121–N135–H106": 105, "H116–O111–Si121": 64, "N135–Si121–O111": 52, "H106–O101–H116": 66, "O111–H116–O101": 169}, "imaginary_wavenumber_per_cm": 46, "bonded_neighbours_Å": {"O101": "H116 1.08, Si66 1.60", "H106": "N135 1.03", "O111": "Si71 1.58", "H116": "O101 1.08", "Si121": "C130 1.85, C122 1.85, C126 1.87, N135 1.87", "N135": "H106 1.03, C134 1.49, C136 1.49, Si121 1.87"}, "bader_charges_e": {"O101": -1.54, "H106": 0.49, "O111": -1.57, "H116": 0.65, "Si121": 2.97, "N135": -1.35}, "gap_eV": {"r²SCAN+rVV10": 5.59, "HSE06-D3(BJ)": 6.29}, "dipole_e_Å": 1.06}, {"state": "intermediate 1", "is": "a minimum", "energy_eV": -0.88, "lengths_Å": {"H106–N135": 1.1, "Si121–O111": 3.6, "H116–O101": 1.01, "O101–H106": 2.68, "O111–H116": 1.55, "Si121–N135": 1.85}}, {"state": "saddle 2", "is": "a saddle", "energy_eV": -0.11, "lengths_Å": {"H106–N135": 1.02, "Si121–O111": 2.06, "H116–O101": 0.99, "O101–H106": 4.45, "O111–H116": 1.67, "Si121–N135": 1.96}, "angles_deg": {"O101–H106–N135": 104, "Si121–N135–H106": 104, "H116–O111–Si121": 101, "N135–Si121–O111": 79, "H106–O101–H116": 20, "O111–H116–O101": 174}, "imaginary_wavenumber_per_cm": 49, "stiff_vibrations_per_cm": [1427, 1447, 3032, 3087, 3213, 3457, 3623], "bonded_neighbours_Å": {"O101": "H116 0.99, Si66 1.60", "H106": "N135 1.02", "O111": "Si71 1.59, Si121 2.06", "H116": "O101 0.99", "Si121": "C122 1.86, C130 1.89, C126 1.93, N135 1.96, O111 2.06", "N135": "H106 1.02, C134 1.48, C136 1.48, Si121 1.96"}, "bader_charges_e": {"O101": -1.52, "H106": 0.42, "O111": -1.62, "H116": 0.66, "Si121": 2.99, "N135": -1.25}, "gap_eV": {"r²SCAN+rVV10": 5.2, "HSE06-D3(BJ)": 6.02}, "dipole_e_Å": 0.46}, {"state": "the path's end", "is": "a minimum", "energy_eV": -1.82, "lengths_Å": {"H106–N135": 1.03, "Si121–O111": 1.67, "H116–O101": 0.97, "O101–H106": 7.03, "O111–H116": 1.81, "Si121–N135": 5.08}, "bonded_neighbours_Å": {"O101": "H116 0.97, Si66 1.61", "H106": "N135 1.03", "O111": "Si71 1.63, Si121 1.67", "H116": "O101 0.97", "Si121": "O111 1.67, C122 1.86, C126 1.86, C130 1.87", "N135": "H106 1.03, H110 1.13, C136 1.47, C134 1.47"}, "bader_charges_e": {"O101": -1.48, "H106": 0.48, "O111": -1.68, "H116": 0.64, "Si121": 3.05, "N135": -1.13}, "gap_eV": {"r²SCAN+rVV10": 5.82, "HSE06-D3(BJ)": 6.69}, "dipole_e_Å": 0.8, "other_bonds_since_the_reactants": "H110–N135 formed, and O105–H110 parted"}, {"state": "the surface after the step", "is": "a minimum", "lengths_Å": {"Si121–O111": 1.68, "H116–O101": 0.97, "O111–H116": 1.77}, "stiff_vibrations_per_cm": [1421, 3050, 3110, 3569, 3667], "bonded_neighbours_Å": {"O101": "H116 0.97, Si66 1.61", "O111": "Si71 1.61, Si121 1.68", "H116": "O101 0.97", "Si121": "O111 1.68, C122 1.85, C126 1.86, C130 1.86"}, "bader_charges_e": {"O101": -1.49, "O111": -1.68, "H116": 0.64, "Si121": 3.05}, "gap_eV": {"r²SCAN+rVV10": 6.08, "HSE06-D3(BJ)": 6.95}, "band_edges_from_the_vacuum_eV": {"r²SCAN+rVV10": {"highest_filled": -7.53, "lowest_empty": -1.45}, "HSE06-D3(BJ)": {"highest_filled": -8.2, "lowest_empty": -1.25}}, "dipole_e_Å": 0.2}, {"state": "the leaving gas", "is": "a molecule of C₂H₇N", "lengths_Å": {"H106–N135": 1.01}, "stiff_vibrations_per_cm": [1476, 3515], "bonded_neighbours_Å": {"H106": "N135 1.01", "N135": "H106 1.01, C134 1.45, C136 1.45"}, "bader_charges_e": {"H106": 0.34, "N135": -1.03}, "homo_lumo_gap_eV": {"r²SCAN+rVV10": 5.15, "HSE06-D3(BJ)": 5.6}}]}, "structures": {"about": "Positions in Å of the reacting groups and the atoms that hold them, with the vacuum along +z. The slab is periodic in its plane, so two bonded atoms may be printed a cell apart. The minima and saddles are r²SCAN+rVV10's.", "the path's start": "Si66 2.75 2.48 13.50; Si71 3.11 -1.73 13.68; O101 2.27 1.52 14.66; H106 1.92 1.92 15.94; H110 -1.40 -3.14 14.99; O111 3.23 -0.79 14.98; H116 2.84 0.15 14.86; Si121 3.23 2.48 17.88; C122 3.59 4.25 17.43; H123 2.95 4.96 17.96; H124 4.63 4.48 17.66; H125 3.45 4.40 16.36; C126 2.95 2.26 19.70; H127 3.83 2.61 20.25; H128 2.79 1.22 19.97; H129 2.10 2.84 20.07; C130 4.51 1.32 17.22; H131 4.27 0.27 17.40; H132 5.48 1.53 17.69; H133 4.64 1.46 16.15; C134 1.08 0.76 17.43; N135 1.66 2.07 17.04; C136 0.64 3.14 17.11; H137 0.74 0.79 18.47; H138 1.83 -0.01 17.31; H139 0.24 0.55 16.77; H140 1.02 4.05 16.66; H141 0.37 3.34 18.15; H142 -0.25 2.82 16.57", "saddle 1": "Si66 2.75 2.50 13.49; Si71 3.14 -1.68 13.71; O101 2.38 1.50 14.69; H106 1.79 0.33 16.13; H110 -1.43 -3.12 15.00; O111 3.36 -0.71 14.94; H116 2.87 0.55 14.71; Si121 2.83 1.42 17.95; C122 2.20 3.12 17.60; H123 1.28 3.36 18.14; H124 2.96 3.84 17.91; H125 2.03 3.26 16.53; C126 2.74 0.99 19.76; H127 3.33 1.73 20.31; H128 3.16 0.01 19.98; H129 1.72 1.04 20.16; C130 4.52 1.10 17.27; H131 4.82 0.05 17.33; H132 5.24 1.69 17.85; H133 4.59 1.42 16.23; C134 1.89 -1.21 17.48; N135 1.63 0.22 17.14; C136 0.21 0.57 17.41; H137 1.67 -1.36 18.53; H138 2.92 -1.45 17.24; H139 1.24 -1.83 16.87; H140 -0.01 1.55 17.00; H141 0.03 0.55 18.48; H142 -0.43 -0.15 16.91", "saddle 2": "Si66 2.85 2.49 13.38; Si71 3.10 -1.75 13.72; O101 2.23 1.58 14.54; H106 1.76 -2.63 15.88; H110 -1.25 -3.15 14.89; O111 2.77 -0.96 15.06; H116 2.43 0.62 14.67; Si121 2.84 -0.85 17.12; C122 1.48 0.42 17.17; H123 0.93 0.34 18.12; H124 1.92 1.42 17.13; H125 0.77 0.37 16.34; C126 3.13 -1.18 18.99; H127 3.36 -0.19 19.42; H128 4.01 -1.80 19.19; H129 2.30 -1.58 19.58; C130 4.63 -0.37 16.78; H131 5.15 -1.30 16.50; H132 5.13 0.03 17.66; H133 4.68 0.35 15.96; C134 2.83 -3.74 17.23; N135 1.96 -2.59 16.88; C136 0.65 -2.69 17.57; H137 3.03 -3.71 18.30; H138 3.76 -3.68 16.68; H139 2.31 -4.67 16.99; H140 0.00 -1.89 17.21; H141 0.80 -2.60 18.64; H142 0.20 -3.66 17.34", "the path's end": "Si66 2.80 2.53 13.43; Si71 3.18 -1.78 13.61; O101 2.16 1.65 14.62; H106 -2.66 -3.23 16.15; H110 -1.02 -3.17 15.70; O111 3.05 -0.95 15.00; H116 2.38 0.71 14.69; Si121 2.96 -1.22 16.65; C122 1.75 0.02 17.32; H123 1.52 -0.19 18.37; H124 2.14 1.03 17.25; H125 0.81 0.01 16.75; C126 2.43 -2.97 16.96; H127 2.26 -3.14 18.03; H128 3.20 -3.68 16.63; H129 1.51 -3.20 16.42; C130 4.67 -0.93 17.34; H131 5.38 -1.66 16.95; H132 4.66 -1.02 18.42; H133 5.04 0.08 17.10; C134 -1.46 -4.42 17.35; N135 -1.72 -3.19 16.58; C136 -1.57 -1.95 17.35; H137 -0.43 -4.42 17.68; H138 -1.62 -5.28 16.70; H139 -2.13 -4.48 18.21; H140 -1.73 -1.09 16.69; H141 -0.55 -1.90 17.75; H142 -2.28 -1.92 18.18"}, "notes_on_the_results": {"doubts": ["At the path's start O101–H106 parted already. No saddle was located for that, and one may lie higher.", "By the path's end, H110–N135 formed, and O105–H110 parted too. The equation doesn't show that, and the energies include it.", "Another proposed path, which might be lower, came to nothing in DFT. The path has a hump, at which no saddle was found.", "One of the potential's lowest adsorbed complexes reacted as DFT relaxed it, by this step or another, so there may be a way with no barrier, or a deeper well before the saddle."]}, "run_times": ["search for the step's paths with the learned potential PET-MAD and D3(BJ) (142 atoms): 4,661 s on 16 vCPUs (AMD EPYC).", "first guesses at the step's saddles with the learned potential PET-MAD and D3(BJ) (142 atoms): 436 s on 16 vCPUs (Intel Xeon).", "searches for saddles and their ends with a learned potential, and not DFT, 3 runs (142 atoms): 13 to 206 s each on one shared H100.", "turning groups about their bonds, with no energies: 3 s on 4 vCPUs (AMD EPYC).", "relaxations with a learned potential, and not DFT, 2 runs (132 to 142 atoms): 27 to 50 s each on one shared H100.", "checks of the proposed structures with the learned potential PET-MAD and D3(BJ), 2 runs (142 atoms): 73 to 392 s each on 8 vCPUs (AMD EPYC, Intel Xeon).", "r²SCAN+rVV10 relaxation in our DFT code, with the learned potential PET-MAD choosing the steps, 10 runs (120 to 142 atoms): 32 to 175 s each on 16 vCPUs (AMD EPYC, Intel Xeon).", "r²SCAN+rVV10 single point in our DFT code, with a search for lower electronic states, 15 runs (120 to 142 atoms): 62 to 113 s each on 16 vCPUs (AMD EPYC, Intel Xeon).", "r²SCAN+rVV10 relaxation of a molecule in our DFT code, with the learned potential PET-MAD choosing the steps, 3 runs (10 to 22 atoms): 21 to 37 s each on 8 vCPUs (AMD EPYC, Intel Xeon).", "r²SCAN+rVV10 single point of a molecule in our DFT code, with a search for lower electronic states, 3 runs (10 to 22 atoms): 19 to 52 s each on 8 vCPUs (AMD EPYC, Intel Xeon).", "r²SCAN+rVV10 search for saddles and their ends in our DFT code, with the learned potential PET-MAD choosing the steps (142 atoms): 4,574 s on 16 vCPUs (AMD EPYC).", "search for the lowest product with the learned potential PET-MAD and D3(BJ) (142 atoms): 644 s on 16 vCPUs (Intel Xeon).", "rev-vdW-DF2 single point in our DFT code, with a search for lower electronic states, 3 runs (120 to 142 atoms): 36 to 70 s each on 16 vCPUs (AMD EPYC, Intel Xeon).", "RPBE single point in our DFT code, with a search for lower electronic states, 3 runs (120 to 142 atoms): 35 to 38 s each on 16 vCPUs (AMD EPYC).", "HSE06-D3(BJ) single point in our DFT code, with a search for lower electronic states, 3 runs (120 to 142 atoms): 12 to 18 s each on one H200.", "ωB97M-V single point in our DFT code, with a search for lower electronic states, 3 runs (120 to 142 atoms): 20 to 23 s each on one H200.", "rev-vdW-DF2 single point of a molecule in our DFT code, with a search for lower electronic states, 2 runs (10 to 22 atoms): 24 to 30 s each on 8 vCPUs (AMD EPYC, Intel Xeon).", "RPBE single point of a molecule in our DFT code, with a search for lower electronic states, 2 runs (10 to 22 atoms): 18 to 19 s each on 8 vCPUs (AMD EPYC, Intel Xeon).", "HSE06-D3(BJ) single point of a molecule in our DFT code, with a search for lower electronic states (22 atoms): 15 s on one H200.", "ωB97M-V single point of a molecule in our DFT code, with a search for lower electronic states (22 atoms): 19 s on one H200.", "HSE06-D3(BJ) single point of a molecule in our DFT code, with a search for lower electronic states (10 atoms): 36 s on 8 vCPUs (AMD EPYC).", "ωB97M-V single point of a molecule in our DFT code, with a search for lower electronic states (10 atoms): 68 s on 8 vCPUs (Intel Xeon).", "rev-vdW-DF2 single points on 5 structures in our DFT code, with a search for lower electronic states (142 atoms): 283 s on 16 vCPUs (AMD EPYC).", "RPBE single points on 5 structures in our DFT code, with a search for lower electronic states (142 atoms): 233 s on 16 vCPUs (AMD EPYC).", "HSE06-D3(BJ) single points on 5 structures in our DFT code, with a search for lower electronic states (142 atoms): 73 s on one H200.", "ωB97M-V single points on 5 structures in our DFT code, with a search for lower electronic states (142 atoms): 141 s on one H200.", "r²SCAN+rVV10 force constants by finite differences in our DFT code, 7 runs (120 to 142 atoms): 294 to 1,980 s each on 16 vCPUs (AMD EPYC, Intel Xeon).", "r²SCAN+rVV10 force constants by finite differences in our DFT code, 2 runs (10 to 22 atoms): 163 to 377 s each on 8 vCPUs (AMD EPYC, Intel Xeon)."]}